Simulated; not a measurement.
{"title": "The binding of Al–Al pairs in Rh", "host": {"structure": "face-centred cubic", "space_group": "Fm-3m (225)", "sites_in_the_supercell": 108, "its_shortest_side_Å": 11.4}, "method": "Plane-wave PAW DFT in VASP 6.6.1, at 0 K and with no zero-point energy, in one periodic supercell of the ideal crystal. The learned potential PET-MAD proposed starts, and r²SCAN relaxed them. PBEsol and RPBE are single points on those structures, scaled to each one's own volume, and might themselves prefer others. All three share r²SCAN's corrections for a denser k-mesh and for elastic images. Relaxations were at a fixed lattice, at 420 eV on a 2×2×2 shifted mesh. The pairs' began shaken, and any symmetry that they nearly ended with was then made exact. The guests' values are from final single points at 500 eV, on a 4×4×4 shifted mesh, with Gaussian smearing of 0.2 eV extrapolated to none. The denser mesh is 6×6×6 shifted, with r²SCAN's density held, so VASP warns of its stress and forces, which aren't used. The potential relaxed 15 placings of the pair, and r²SCAN 3 of those: the nearest few, and the potential's lowest. So a lower form, or a bound one further apart, can have been missed. No run with a guest had spin.", "definitions": "A binding energy is the total energy of the two lone guests' cells, less that of the pair's cell and the perfect one, so it's positive where they attract. It's corrected for each cell's elastic energy with its periodic images, by point dipoles in an anisotropic continuum, from r²SCAN's stresses and stiffness in all three methods. Each guest is on the site that r²SCAN found lowest for it alone, of those listed as tried, and may shift in a pair. Only the lowest place of each sort is given, and another, such as a second kind of void, can lie within 0.03 eV. The host lacks only the atoms that the guests replace. No further vacancy, antisite or third guest takes part, and nothing precipitates, though any of those may lie far lower. Spins are collinear, with no spin–orbit coupling. A relaxation volume is that by which the free crystal would swell, and a moment is that in the atom's own sphere. A guest's neighbours are the host's atoms up to 0.35 Å beyond its nearest. A lone guest's offset of under 0.1 Å from its site may only be left from a shaken start.", "lab_check": "Pairs of two substitutional guests narrowly missed one of our marks against measurements. For five first-neighbour pairs of In in Cu and Ag, measured by perturbed angular correlation (tabulated by Baumvol et al., Phys. Rev. B 22, 5115), r²SCAN's mean error is 0.032 eV, or 29% of their mean binding, where the mark was 30%. But its mean error in their differences is 78% of the mean difference, where the mark was 70%. The sign is right in those five, and in five of six others of In in Ag (measured by Sternik and Królas). The sixth, In–Mn, attracts in the lab, while r²SCAN finds next to no binding. No other host, and no non-metal guest, was checked.", "known_errors": "The cell's size is probably the largest error. Going from 108 to 256 atoms moved r²SCAN's binding energy of the closest pair by 0.004 eV (2%) for Al–Al in Cu and 0.005 (10%) for Cu–Cu in Al, but by 0.08 (48%) for Ti–O in Al, whose greatest fell by 0.06 (60%). So one of under about 0.1 eV may be the cell's, even where the methods agree. Relaxing at the coarser settings can leave 0.02 eV, which is 20% of a weak binding of 0.1 eV. In five cases, denser meshes moved r²SCAN's by up to 0.024 eV (at most 14% of a case's largest), and the other two methods', with the shared correction, by up to 0.04 (at most 42%). In two, a higher cutoff with harder datasets moved them by up to 0.008 eV (5%). Those tests moved a lone guest's relaxation volume by up to 1.3 Å³ (20%). A harder search with the same potential, from another seed, found no lower pair in 6 of 6 cases. All these tests were in Al or Cu, but for one of the self-consistent mesh in Mo. Halving the smearing moves a binding energy by 0.005 eV on average (5% of a weak one), and by up to 0.025. No second code has repeated these values.", "host's_volume_per_atom_Å³": {"r²SCAN": 13.77, "PBEsol": 13.5, "RPBE": 14.31}, "lone_guests_in_r²SCAN": {"Al": {"site": "in place of Rh", "neighbours_Å": "12 Rh at 2.68", "off_its_site_Å": 0.0, "Bader_charge": 2.07, "relaxation_volume_Å³": -0.2, "principal_elastic_dipoles_eV": [-0.4, -0.4, -0.4]}}, "pairs": [{"distance_Å": 2.82, "binding_energy_eV": {"r²SCAN": -0.177, "PBEsol": -0.168, "RPBE": -0.171}, "of_which_the_corrections_eV": {"for_images": 0.001, "to_the_densest_mesh": 0.009}, "r²SCAN": {"their_sites'_distance_Å": 2.69, "shared_neighbours": 4, "change_in_relaxation_volume_Å³": 0.1, "host's_largest_move_Å": 0.04, "first Al": {"neighbours_Å": "1 Rh at 2.63, 4 Rh at 2.66, 2 Rh at 2.68, 4 Rh at 2.69", "off_its_site_Å": 0.06, "Bader_charge": 2.04}, "second Al": {"neighbours_Å": "1 Rh at 2.63, 4 Rh at 2.66, 2 Rh at 2.68, 4 Rh at 2.69", "off_its_site_Å": 0.06, "Bader_charge": 2.04}}}, {"distance_Å": 3.8, "binding_energy_eV": {"r²SCAN": -0.104, "PBEsol": -0.09, "RPBE": -0.087}, "of_which_the_corrections_eV": {"for_images": 0.0, "to_the_densest_mesh": -0.001}, "r²SCAN": {"their_sites'_distance_Å": 3.81, "shared_neighbours": 4, "change_in_relaxation_volume_Å³": 0.0, "host's_largest_move_Å": 0.02, "first Al": {"neighbours_Å": "8 Rh at 2.68, 4 Rh at 2.69", "off_its_site_Å": 0.0, "Bader_charge": 2.06}, "second Al": {"neighbours_Å": "8 Rh at 2.68, 4 Rh at 2.69", "off_its_site_Å": 0.0, "Bader_charge": 2.06}}}, {"distance_Å": 4.66, "binding_energy_eV": {"r²SCAN": -0.037, "PBEsol": -0.022, "RPBE": -0.026}, "of_which_the_corrections_eV": {"for_images": 0.0, "to_the_densest_mesh": 0.001}, "r²SCAN": {"their_sites'_distance_Å": 4.66, "shared_neighbours": 2, "change_in_relaxation_volume_Å³": 0.0, "host's_largest_move_Å": 0.02, "first Al": {"neighbours_Å": "1 Rh at 2.67, 7 Rh at 2.68, 4 Rh at 2.69", "off_its_site_Å": 0.0, "Bader_charge": 2.06}, "second Al": {"neighbours_Å": "1 Rh at 2.67, 7 Rh at 2.68, 4 Rh at 2.69", "off_its_site_Å": 0.0, "Bader_charge": 2.06}}}], "greatest_binding_energy_of_these_eV": {"r²SCAN": -0.037, "PBEsol": -0.022, "RPBE": -0.026}, "the_methods'_agreement": {"the_closest_form": "repels in r²SCAN, PBEsol and RPBE", "each_method's_lowest_form": "repels in r²SCAN, PBEsol and RPBE", "methods_that_prefer_another_form_than_r²SCAN's_by_over_0.02_eV": "none"}, "atoms_near_r²SCAN's_lowest_pair_Å": "Al 0.00 0.00 0.00; Al 1.90 -1.90 -3.81; Rh 0.01 -0.01 -3.80; Rh 1.89 -1.89 -0.01; Rh -1.89 0.00 -1.89; Rh 0.00 1.89 -1.89; Rh 1.90 -3.79 -1.91; Rh 3.79 -1.90 -1.91; Rh -1.89 0.00 1.89; Rh 0.00 1.89 1.89; Rh 1.91 -3.80 -5.70; Rh 3.80 -1.91 -5.70; Rh -1.90 1.90 0.00; Rh 3.80 -3.80 -3.80; Rh 1.90 0.00 1.90; Rh 0.00 -1.90 1.90; Rh 1.90 -0.01 -5.70; Rh 0.01 -1.90 -5.70; Rh 1.90 1.90 0.01; Rh -1.90 -1.90 0.01; Rh 3.81 -0.01 -3.81; Rh 0.01 -3.81 -3.81; Rh 1.90 0.00 -1.90; Rh 0.00 -1.90 -1.90", "run_times": ["a reference's energy against its size, by r²SCAN in VASP (1 atoms): 79 s on 32 vCPUs (AMD EPYC).", "a reference's energy against its size, by PBEsol in VASP (1 atoms): 105 s on 32 vCPUs (AMD EPYC).", "a reference's energy against its size, by RPBE in VASP (1 atoms): 43 s on 32 vCPUs (AMD EPYC).", "a relaxation by r²SCAN at the quick settings, in VASP, 5 runs (108 atoms): 1,927 to 2,619 s each on 32 vCPUs (AMD EPYC, Intel Xeon).", "the strained host, for its stiffness, by r²SCAN in VASP, 6 runs (1 atoms): 308 to 544 s each on 32 vCPUs (AMD EPYC, Intel Xeon).", "tests of the perfect cell for a distortion and a moment, by r²SCAN in VASP (108 atoms): 8,045 s on 32 vCPUs (AMD EPYC).", "a single point by r²SCAN at the final settings, and on a denser mesh with its density held, in VASP, 5 runs (108 atoms): 3,075 to 17,431 s each on 32 vCPUs (AMD EPYC, Intel Xeon).", "a search with the learned potential PET-MAD, 2 runs: 72 to 73 s each on 8 vCPUs (AMD EPYC).", "a single point by PBEsol at the final settings, in VASP, 5 runs (108 atoms): 488 to 4,047 s each on 32 vCPUs (AMD EPYC, Intel Xeon).", "a single point by RPBE at the final settings, in VASP, 5 runs (108 atoms): 757 to 5,170 s each on 32 vCPUs (AMD EPYC, Intel Xeon)."]}